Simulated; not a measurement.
{"formula": "MgSe", "space_group": "R3m", "property": "surface energy and band edges", "of": {"face": "(1 0 -1 4)", "terminations": ["Mg, with Se at 1.45 Å beneath it as cut", "Mg, with Mg at 0.37 Å and Se at 0.74 Å beneath it as cut"]}, "method": {"name": "r²SCAN+rVV10 on a slab", "program": "dft"}, "notes": ["The cut breaks 8.4 Mg–Se (2.56 to 2.57 Å) bonds per nm², for the two new faces together.", "The slab's two sides differ, so its energy and stress are their means, and any pair of numbers is in the order of the terminations.", "The slab is bare and stoichiometric. A learned potential (PET-OMat) chose its cut.", "The remaining notes are on the crystal's structure and ground state.", "The gap in r²SCAN+rVV10 is typically 20 to 30% too narrow, by our tests."], "caution": "Some of these results are doubtful; see the notes after them.", "values": {"mean_surface_energy_J_per_m2": null, "ionisation_energy_eV": null, "electron_affinity_eV": null}, "structure": {"cell": {"a": 4.202, "c": 30.66}, "sites": [["Mg", "3a", 0, 0, 0], ["Mg", "3a", 0, 0, 0.2218], ["Mg", "3a", 0, 0, 0.4443], ["Se", "3a", 0, 0, 0.0838], ["Se", "3a", 0, 0, 0.3058], ["Se", "3a", 0, 0, 0.5281]], "relaxed_in": "r²SCAN+rVV10", "starting_structure": "a calculated one from the Alexandria database", "slab": {"atoms": 42, "thickness_A": 23.0, "surface_cell": {"a": 4.2, "b": 11.31, "gamma": 90.0}}}, "ground_state": {"method": "r²SCAN+rVV10", "program": "dft", "energy_above_hull_meV_per_atom": 20, "magnetic_order": "none"}, "notes_on_the_results": {"notes": ["As cut, the slab has an electric field inside, from a polar cut or from charge that passes between its sides, and it wasn't relaxed. Another termination of this face needn't have one. Such a field tilts a slab's levels, and makes its energy depend on its thickness. So its figures are unreliable, and none is given as a value.", "The remaining notes are on the crystal's structure and ground state.", "The crystal lies 20 meV per atom above another structure of this formula, a measured one (COD 9008673) in space group Fm-3m."], "on_the_method": {"known_error": "None applies, since it gives no value."}}, "run_times": {"this_property": ["The learned potential PET-OMat, first guess at the structure, which DFT may not use (6 atoms): 10 s on 4 vCPUs (AMD EPYC).", "The learned potential PET-OMat, screening and relaxations of candidate slabs, 4 runs (at most 128 atoms): from 62 s (1 face) to 6.9 min (14 faces) on 16 vCPUs, summing to 10 min.", "r²SCAN+rVV10 relaxation in a fixed cell, 6 runs (cell with vacuum): from 23 s (30 atoms, 8 k-points, 5 steps) to 3.0 min (72 atoms, 4 k-points, 11 steps) on 16 vCPUs (AMD EPYC), summing to 5.8 min.", "r²SCAN+rVV10 single point, 17 runs: from 16 s (30 atoms, 6 k-points, cell with vacuum) to 3.4 min (72 atoms, 42 k-points, cell with vacuum) on 16 vCPUs (AMD EPYC), summing to 15 min.", "r²SCAN+rVV10 single point, 6 runs: from 9 s (6 atoms, 72 k-points) to 34 s (30 atoms, 6 k-points, cell with vacuum) on 4 vCPUs (AMD EPYC), summing to 2.0 min.", "r²SCAN+rVV10 single point with band energies, 3 runs (cell with vacuum): from 65 s (48 atoms, 6 k-points, bands at 17 k-points) to 2.2 min (72 atoms, 6 k-points, bands at 14 k-points) on 16 vCPUs (AMD EPYC), summing to 4.4 min.", "r²SCAN+rVV10 single point with band energies, 2 runs (6 atoms, bands at 1 k-point): 6 s (49 k-points) and 6 s (50 k-points) on 4 vCPUs (AMD EPYC).", "HSE06 single point, 4 runs: from 8 s (6 atoms, 49 k-points) to 2.1 min (48 atoms, 4 k-points, cell with vacuum) on 16 vCPUs (AMD EPYC), summing to 4.2 min.", "Together these used 11 vCPU-hours.", "These runs were for 5 cuts of its faces together."]}}